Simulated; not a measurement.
{"formula": "Sr2CuO2Cl", "space_group": "R-3m", "property": "orbital make-up of the electronic states", "method": {"name": "r²SCAN, with Löwdin's projections of the states", "program": "our DFT code", "known_error": "In our tests on 61 crystals, our DFT code and VASP agreed within 0.05 eV on a centre and 1 point on a share nine times in ten, but another choice of orbitals often changes a share by 10 to 60% of itself, and typically moves a centre by 0.1 eV, or by 0.3 for an early metal's d and 0.7 for a metal's p."}, "notes": ["Our DFT code projects the states on free atoms' orbitals, made orthogonal by Löwdin's method, and our own script averages over energy, so counts and shares are approximate.", "A shell's centre is the mean energy of the middle 80% of its filled states, over all its element's atoms, and its marks are the means around their 10% and 90% points. Its count includes its share of the bonds, so a formally empty shell has one too.", "What a shell has below the lowest energy that is counted, as in the 2s bands of N, O and F, is left out, so its count can be short.", "Energies are from the valence-band top, and states are counted down to −12 eV. A shell may have gaps between its marks, so its centre is a mean and needn't be a level. Weight in a distant band can pull a mark far out, and the centre too.", "The shares of the highest filled and the lowest empty state are means over any states that are degenerate with them. Those within 0.3 eV can differ, since a flatter band nearby can outweigh that state.", "The rest of the states lies in shells that aren't named, such as most elements' outer s, or in no orbital, as between the atoms. At the lowest empty state it is so large that the named shells are a poor description. Most metals' empty p shells aren't projected on, so their neighbours' counts and shares take in part of that weight.", "The empty d shell of Sr is projected on for the shares, and not for the counts.", "The d shell of Sr is wide enough to take in part of the neighbours' states, so its weight in the filled states can be too high.", "The remaining notes are on the crystal's structure and ground state.", "r²SCAN puts Cu's and Ag's filled d levels too high, so such a compound's gap is typically 0.8 to 1.5 eV too narrow, and can close."], "structure": {"cell": {"a": 4.012, "c": 27.456}, "sites": [["Sr", "6c", 0, 0, 0.2441], ["Cu", "3a", 0, 0, 0], ["O", "6c", 0, 0, 0.0653], ["Cl", "3b", 0, 0, 0.5]], "relaxed_in": "r²SCAN", "starting_structure": "a measured one from the Crystallography Open Database"}, "values": {"filled_shells": {"Cu 3d": {"electrons_per_atom": 9.5, "centre_eV": -1.19, "lower_mark_eV": -3.3, "upper_mark_eV": -0.1}, "O 2p": {"electrons_per_atom": 5.3, "centre_eV": -2.64, "lower_mark_eV": -4.1, "upper_mark_eV": -0.6}, "Cl 3p": {"electrons_per_atom": 5.8, "centre_eV": -4.15, "lower_mark_eV": -4.7, "upper_mark_eV": -3.5}}, "shares_within_0.3_eV_of_the_valence_band_top_percent": {"Cu 3d": 61, "O 2p": 32, "Sr 4d": 4, "the rest": 2}, "shares_within_0.3_eV_of_the_conduction_band_bottom_percent": {"Sr 4d": 44, "O 2p": 11, "Cu 3d": 5, "Cl 3p": 2, "the rest": 39}, "shares_of_the_highest_filled_state_percent": {"Cu 3d": 58, "O 2p": 38, "Sr 4d": 2, "the rest": 2}, "shares_of_the_lowest_empty_state_percent": {"Cu 3d": 21, "O 2p": 10, "Sr 4d": 1, "the rest": 69}}, "ground_state": {"method": "r²SCAN", "program": "our DFT code", "energy_above_hull_meV_per_atom": 0, "magnetic_order": "none"}, "notes_on_the_results": {"notes": ["The remaining notes are on the crystal's structure and ground state.", "The crystal's relaxation began in space group P3_121 with 18 atoms in the primitive cell, and ended within 0.03 Å of the higher symmetry of space group R-3m."]}, "run_times": {"this_property": ["Our DFT code, r²SCAN single point with density of states, 2 runs (6 atoms, 7×7×7 k-mesh, 16×16×16 k-mesh for the density of states): 10 to 11 s each on 16 vCPUs (AMD EPYC).", "Of these, the runs added for the analysis of the shells (methods run: r²SCAN) used 2.7 vCPU-minutes.", "Of these, the runs added for the analysis of the band edges (methods run: r²SCAN) used 2.9 vCPU-minutes.", "A calculation may also rest on runs that weren't added for it."]}}